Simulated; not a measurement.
{"formula": "Sc5MgIn6", "space_group": "Immm", "property": "relaxed structure and formation energy", "method": {"name": "r²SCAN", "program": "dft", "known_error": "On alloys and other crystals with few anions or none in our tests, it missed measured formation enthalpies by 0.05 eV per atom and volumes by 1.5% on average. Its competing phases and elements may have used any of our builds. Put on one zero, their energies agreed within 0.13 meV per atom in nine of ten, but about one magnetic run in fifty ended in another state."}, "notes": ["A learned potential took the relaxation's first steps, and DFT finished it. No distortion of lower symmetry was looked for, except any that an order of spins or orbitals brings, so the crystal may be unstable against one.", "The hull is built from a list of measured and predicted phases of these elements, in the same method. Most of those were relaxed by a learned potential and then loosely by DFT, which in a few left the potential's cell as it was.", "In our tests the cohesive energies of 22 transition metals missed by 0.4 eV per atom on average, and a compound carries its elements' errors in proportion.", "The states at the Fermi level are averaged over about 0.1 eV.", "A label such as Sc1 counts that element's sites, in the structure's order.", "The formation energy is relative to hcp Sc (ferromagnetic in r²SCAN, unlike the real metal; the moments lower that metal by about 40 meV per Sc atom), hcp Mg and tetragonal In.", "Our list of phases has no other structure of this formula, so none was compared.", "r²SCAN can give a metal moments that are too large, or that the real one lacks, and can choose the wrong order."], "structure": {"cell": {"a": 4.506, "b": 8.7, "c": 13.588}, "sites": [["Sc", "2a", 0, 0, 0], ["Sc", "4i", 0, 0, 0.3375], ["Sc", "4j", 0.5, 0, 0.1651], ["Mg", "2d", 0.5, 0, 0.5], ["In", "4h", 0, 0.2504, 0.5], ["In", "8l", 0, 0.2497, 0.1685]], "relaxed_in": "r²SCAN", "before_relaxation": {"source": "a calculated one from the Alexandria database", "space_group": "Immm", "cell": {"a": 4.534, "b": 8.699, "c": 13.666}, "sites": [["Sc", "2a", 0, 0, 0], ["Sc", "4i", 0, 0, 0.3398], ["Sc", "4j", 0.5, 0, 0.1661], ["Mg", "2d", 0.5, 0, 0.5], ["In", "4h", 0, 0.252, 0.5], ["In", "8l", 0, 0.249, 0.1689]]}}, "values": {"formation_energy_eV_per_atom": -0.494, "energy_above_hull_meV_per_atom": 23, "cohesive_energy_eV_per_atom": 3.51, "band_gap_eV": 0.0, "states_at_fermi_level_per_eV_per_atom": 0.49, "unenhanced_sommerfeld_coefficient_mJ_per_K2_per_mol_of_atoms": 1.16, "density_g_per_cm3": 5.85, "volume_Å3_per_atom": 22.19, "magnetic_order": "antiferromagnetic", "kind_of_order_is_decided_in_this_method": true, "net_moment_μB_per_formula_unit": 0.0, "dimensions_of_bonding": 3, "is_polar": false, "nearest_neighbours_Å": {"Sc–In": 3.1, "Mg–In": 3.13}, "neighbours": {"Sc1": "8 In (4 at 3.13 and 4 at 3.16 Å) and 4 Sc at 3.18 Å [cuboctahedron]", "Sc2": "8 In (2 at 3.10, 4 at 3.13 and 2 at 3.16 Å), 2 Mg at 3.15 Å and 2 Sc at 3.25 Å [cuboctahedron]", "Sc3": "8 In (2 at 3.12, 4 at 3.13 and 2 at 3.14 Å) and 4 Sc (2 at 3.18 and 2 at 3.25 Å) [cuboctahedron]", "Mg": "8 In (4 at 3.13 and 4 at 3.16 Å) and 4 Sc at 3.15 Å [cuboctahedron]", "In1": "6 Sc (2 at 3.10, 2 at 3.12 and 2 at 3.13 Å), 2 Mg at 3.13 Å and 4 In at 3.21 Å [cuboctahedron]", "In2": "7 Sc (4 at 3.13, 1 at 3.14 and 2 at 3.16 Å), 4 In (2 at 3.16 and 2 at 3.21 Å) and 1 Mg at 3.16 Å [cuboctahedron]"}, "lowest_mixture_of_other_formulas": [{"formula": "ScIn", "space_group": "P4/mmm", "share_of_atoms": 0.667, "formation_energy_eV_per_atom": -0.556, "structure_is_from": "the Materials Project"}, {"formula": "ScMgIn2", "space_group": "P4/mmm", "share_of_atoms": 0.333, "formation_energy_eV_per_atom": -0.439, "structure_is_from": "Alexandria"}], "energy_above_that_mixture_meV_per_atom": 23}, "notes_on_the_results": {"notes": ["The relaxed crystal is itself among the listed phases, one from Alexandria."]}, "run_times": {"relaxation_and_ground_state": ["The learned potential PET-MAD, first guess at the structure, which DFT may not use (12 atoms): 14 s on 4 vCPUs (AMD EPYC).", "r²SCAN single point, 2 runs (12 atoms): 16 s (189 k-points, light settings) and 21 s (45 k-points, spin-polarised) on 4 vCPUs (AMD EPYC).", "r²SCAN single point, 17 runs (spin-polarised): from 10 s (12 atoms, 189 k-points, light settings) to 2.1 min (24 atoms, 288 k-points) on 16 vCPUs (AMD EPYC), summing to 10 min.", "r²SCAN relaxation (12 atoms, 135 k-points, spin-polarised, 6 steps): 21 s on 16 vCPUs (AMD EPYC).", "r²SCAN single point with band energies (24 atoms, 288 k-points, bands at 114 k-points, spin-polarised): 2.7 min on 16 vCPUs (AMD EPYC).", "Together these used 3.6 vCPU-hours."]}}